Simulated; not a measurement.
{"formula": "Ca3Si2O7", "space_group": "P2_1/c", "property": "core-level shift in X-ray photoemission", "of": {"line": "Ca 2p", "reference": "calcium, in space group 225"}, "method": {"name": "r²SCAN without spin–orbit coupling, with a core electron taken out of one atom in a supercell of 96 atoms, and the valence electrons relaxed (ΔSCF). Our own script subtracts the reference crystal's result", "program": "VASP 6.6.1, with our DFT code and pydefect 0.10.1 for a charged supercell's images", "known_error": "In our tests on 16 lines of oxides with a gap, 11 shifts were 0.4 to 1.5 eV above the measured ones, by 1.1 on average, and the others, which were Ti's and those of the narrow-gap Bi₂O₂Se, were up to 0.8 below them."}, "notes": ["The hole leaves the supercell charged. The screening part includes a correction of +0.68 eV for its periodic images, with the electrons' permittivity of 2.8 that our DFT code gives in r²SCAN.", "Counted from the valence band's top, as the known error's measurements of such crystals are too, a shift tells as much of that top as of the atom's charge. Counted from the Fermi level, as most spectra are, the line would lie higher by up to that top's real distance from the conduction band. The top is r²SCAN's, whose error differs between kinds of state, so a small shift between two crystals with unlike tops may be the functional's.", "The sites of Ca are numbered as the structure lists them, and a value without a site is the mean over its atoms.", "A positive shift is a higher binding energy than the reference's. The initial-state part is from the level's depth in the ground state, and the screening part is positive where the hole is screened less well than in the reference. Satellites, vibrations and surfaces are left out.", "The level's depth is from the crystal's own cell, and the screening part from two runs of the supercell with the same settings, with the hole and without. There the hole's atom is a species of its own, and the others may have softer PAW files.", "The reference was calculated at its measured structure.", "The remaining notes are on the crystal's structure and ground state.", "The gap in r²SCAN is typically 20 to 30% too narrow, by our tests."], "structure": {"cell": {"a": 7.858, "b": 8.89, "c": 10.559, "beta": 119.5}, "sites": [["Ca", "4e", 0.2094, 0.0751, 0.1684], ["Ca", "4e", 0.2849, 0.093, 0.8412], ["Ca", "4e", 0.2896, 0.5587, 0.0089], ["Si", "4e", 0.016, 0.2155, 0.4102], ["Si", "4e", 0.4325, 0.734, 0.296], ["O", "4e", 0.0266, 0.1036, 0.9015], ["O", "4e", 0.0671, 0.1629, 0.5729], ["O", "4e", 0.1567, 0.1415, 0.3568], ["O", "4e", 0.21, 0.6543, 0.2029], ["O", "4e", 0.4214, 0.602, 0.8571], ["O", "4e", 0.451, 0.1021, 0.089], ["O", "4e", 0.4924, 0.2392, 0.3217]], "relaxed_in": "r²SCAN", "starting_structure": "a measured one from the Crystallography Open Database"}, "values": {"binding_energy_from_the_valence_band_top_eV": 344.29, "binding_energy_shift_eV": -1.91, "initial_state_part_eV": -4.94, "screening_part_eV": 3.03, "binding_energy_from_the_valence_band_top_by_site_eV": {"Ca1": 343.89, "Ca2": 344.32, "Ca3": 344.65}, "binding_energy_shift_by_site_eV": {"Ca1": -2.31, "Ca2": -1.88, "Ca3": -1.55}, "initial_state_part_by_site_eV": {"Ca1": -5.32, "Ca2": -4.96, "Ca3": -4.54}, "screening_part_by_site_eV": {"Ca1": 3.01, "Ca2": 3.08, "Ca3": 2.99}, "counted_from": "the valence band's top", "reference_counted_from": "the Fermi level"}, "ground_state": {"method": "r²SCAN", "program": "our DFT code", "energy_above_hull_meV_per_atom": 5, "magnetic_order": "none"}, "run_times": {"this_property": ["Our DFT code, r²SCAN DFPT permittivity and Born charges with their ground state (48 atoms, 16 k-points, further k-points of its own for the field's response): 93 s on 16 vCPUs (AMD EPYC).", "pydefect, image-charge correction: 1 s on 4 vCPUs (Intel Xeon).", "Its runs, timed or not, include those on its reference."]}}